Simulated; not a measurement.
{"formula": "Ti3Pt2Si3", "space_group": "Cmcm", "property": "relaxed structure and formation energy", "method": {"name": "r²SCAN", "program": "dft", "known_error": "On alloys and other crystals with few anions or none in our tests, it missed measured formation enthalpies by 0.05 eV per atom and volumes by 1.5% on average. Its competing phases and elements may have used any of our builds. Put on one zero, their energies agreed within 0.13 meV per atom in nine of ten, but about one magnetic run in fifty ended in another state."}, "notes": ["The values with spin–orbit coupling rest on a further run, with no atom moved. All the others leave it out.", "The hull is built from a list of measured and predicted phases of these elements, in the same method. Most of those were relaxed by a learned potential and then loosely by DFT, which in a few left the potential's cell as it was.", "In our tests the cohesive energies of 22 transition metals missed by 0.4 eV per atom on average, and a compound carries its elements' errors in proportion.", "The states at the Fermi level are averaged over about 0.1 eV.", "A label such as Ti1 counts that element's sites, in the structure's order.", "The formation energy is relative to ω-Ti (lower in r²SCAN than its usual form), fcc Pt and diamond Si.", "Our list of phases has no other structure of this formula, so none was compared."], "values": {"formation_energy_eV_per_atom": -0.933, "energy_above_hull_meV_per_atom": 68, "cohesive_energy_eV_per_atom": 5.86, "band_gap_eV": 0.0, "states_at_fermi_level_per_eV_per_atom": 0.56, "unenhanced_sommerfeld_coefficient_mJ_per_K2_per_mol_of_atoms": 1.31, "density_g_per_cm3": 8.53, "volume_Å3_per_atom": 15.04, "magnetic_order": "none", "formation_energy_with_spin_orbit_eV_per_atom": -0.926, "band_gap_with_spin_orbit_eV": 0.0, "states_at_fermi_level_with_spin_orbit_per_eV_per_atom": 0.56, "dimensions_of_bonding": 3, "is_polar": false, "nearest_neighbours_Å": {"Si–Si": 2.28, "Pt–Si": 2.37, "Ti–Si": 2.61}, "neighbours": {"Ti1": "5 Si (2 at 2.63, 1 at 2.76 and 2 at 2.97 Å), 4 Pt at 2.87 Å and 6 Ti (4 at 3.20 and 2 at 3.44 Å)", "Ti2": "6 Si (2 at 2.61, 2 at 2.68 and 2 at 2.83 Å), 4 Pt (3 at 2.90 and 1 at 3.17 Å) and 5 Ti at 3.20 to 3.44 Å", "Pt": "4 Si (2 at 2.37, 1 at 2.41 and 1 at 2.45 Å), 6 Ti (2 at 2.87, 3 at 2.90 and 1 at 3.17 Å) and 2 Pt at 3.06 Å", "Si1": "2 Pt at 2.41 Å and 7 Ti (4 at 2.61, 1 at 2.76 and 2 at 2.97 Å)", "Si2": "1 Si at 2.28 Å, 3 Pt (2 at 2.37 and 1 at 2.45 Å) and 5 Ti (1 at 2.63, 2 at 2.68 and 2 at 2.83 Å)"}, "lowest_mixture_of_other_formulas": [{"formula": "TiPtSi", "space_group": "Pnma", "share_of_atoms": 0.75, "formation_energy_eV_per_atom": -1.069, "structure_is_from": "the Materials Project"}, {"formula": "TiSi", "space_group": "Pnma", "share_of_atoms": 0.25, "formation_energy_eV_per_atom": -0.796, "structure_is_from": "the Materials Project"}], "energy_above_that_mixture_meV_per_atom": 68}, "structure": {"cell": {"a": 3.808, "b": 10.078, "c": 12.537}, "sites": [["Ti", "4c", 0, 0.1385, 0.25], ["Ti", "8f", 0, 0.44, 0.1215], ["Pt", "8f", 0, 0.2746, 0.5934], ["Si", "4c", 0, 0.8646, 0.25], ["Si", "8f", 0, 0.1001, 0.0427]], "relaxed_in": "r²SCAN", "before_relaxation": {"source": "a guess, made by putting other elements into a known structure and scaling its cell", "space_group": "Cmcm", "cell": {"a": 3.759, "b": 9.677, "c": 12.759}, "sites": [["Ti", "4c", 0, 0.1337, 0.25], ["Ti", "8f", 0, 0.4268, 0.1177], ["Pt", "8f", 0, 0.2834, 0.5844], ["Si", "4c", 0, 0.8342, 0.25], ["Si", "8f", 0, 0.109, 0.0388]]}}, "notes_on_the_results": {"notes": ["DFT reaches this structure both by itself and after a learned potential has taken the relaxation's first steps. No distortion of lower symmetry was looked for, except any that an order of spins or orbitals brings, so the crystal may be unstable against one.", "No lower state came from starting with parallel or opposed spins."]}, "run_times": {"relaxation_and_ground_state": ["The learned potential PET-MAD, first guess at the structure, which DFT may not use (16 atoms): 14 s on 4 vCPUs (Intel Xeon).", "r²SCAN single point, 3 runs (16 atoms): from 21 s (40 k-points, spin-polarised) to 31 s (180 k-points, light settings) on 4 vCPUs (Intel Xeon), summing to 77 s.", "r²SCAN single point, 10 runs: from 8 s (16 atoms, 180 k-points, spin-polarised, light settings) to 27 s (32 atoms, 90 k-points, spin-polarised, light settings) on 16 vCPUs, summing to 2.4 min.", "r²SCAN relaxation, 2 runs (16 atoms, 6 steps): 13 s (80 k-points) and 17 s (160 k-points) on 16 vCPUs (AMD EPYC).", "r²SCAN single point with band energies (16 atoms, 192 k-points, bands at 198 k-points): 19 s on 16 vCPUs (AMD EPYC).", "r²SCAN single point with density of states (16 atoms, 96 k-points, 768-point k-mesh for the density of states): 15 s on 16 vCPUs (AMD EPYC).", "r²SCAN+SOC single point with density of states (16 atoms, 96 k-points, 768-point k-mesh for the density of states): 37 s on 16 vCPUs (AMD EPYC).", "Together these used 72 vCPU-minutes."]}}